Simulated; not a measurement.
{"material": "phosphorene on GaSe", "family": "stacked monolayers of unlike semiconductors", "design": {"first": "GaSe", "second": "phosphorene"}, "what": "The band offsets of one monolayer on another. The barrier for an electron is the second sheet's conduction edge less the first's, and for a hole the first's valence edge less the second's. Where a sheet's two faces are of different elements, the one named last faces the other sheet. A polar sheet's free structure may be given either way up. No sheet's stability was tested. Structures are Cartesian, in Å.", "method": "Each free sheet is relaxed in r²SCAN+rVV10 within its structure type, after a rough relaxation in PBEsol. Its band edges against the vacuum are HSE06's, with r²SCAN's shift by spin–orbit coupling. A slightly strained common cell, relaxed in r²SCAN+rVV10, adds the dipole that joining makes. It stands for a twisted or incommensurate stack, on which the spacing and binding depend. The sheets' mixing of states and screening of each other are left out, as are excitons, and an alloy is one ordered cell. All is in VASP, without spin polarisation.", "check_against_measurements": {"summary": "No barrier for electrons was scored against a measurement in this family. Five between dichalcogenides of Mo, W or Pt were missed by 0.07 eV on average (Baranowski 2017, Li 2021, Catanzaro 2023, Zhao 2024, Zhang 2025). The one that was found for another sheet, from MoS₂ into BN, is converted from two measurements for holes that disagree (Xing 2020, Huberich 2026), and the calculation is 1.3 eV under their mean. The barrier for holes failed its check, mostly through doubtful measurements that it missed by up to 2.8 eV, as from WSe₂ into SnS₂ (Zribi 2019). It was 0.4 to 0.5 eV too small into BN from three dichalcogenides (Ulstrup 2019, Sushko 2020, Magorrian 2022), and 0.4 too large from MoSe₂ into PbI₂ (Xiao 2020). From WS₂ into GaS it is 0.97 eV, against 0.58 for stoichiometric GaS and 0.92 for a sulphur-poor film (Lu 2021). The least change below is a guess from those misses. No binding energy was checked.", "properties": {"barrier for electrons": {"bar": "unchecked", "least_change_taken_as_resolved": "0.6 eV"}}, "failed": {"barrier for holes": "an error in a change of 1.12 eV, against a bar of 0.35 and 1.07 for predicting no change, mostly through three doubtful measurements among nine"}}, "caution": "Some of these results are doubtful; see the notes after them.", "first": {"name": "GaSe", "formula": "GaSe", "structure_type": "like GaSe, with pairs of bonded cations", "edges_against_the_facing_vacuum_eV": {"r2SCAN": {"valence": -6.069, "conduction": -3.491}, "HSE06": {"valence": -6.356, "conduction": -3.353}, "HSE06_with_spin_orbit_shift": {"valence": -6.333, "conduction": -3.35}}, "edges_in_this_cell's_zone": ["0.28 Å⁻¹ from Γ", "Γ"], "gap_eV": 2.983, "least_direct_gap_eV": 3.05, "vacuum_rise_from_far_to_facing_side_eV": 0.0, "before_relaxing": {"symbols": ["Se", "Ga", "Ga", "Se"], "cell": [[3.7268, 0.0, 0.0], [-1.8634, 3.227503, 0.0], [0.0, 0.0, 18.655148]], "positions": [[0.0, 2.151669, 7.0], [0.0, 0.0, 8.107574], [0.0, 0.0, 10.547574], [0.0, 2.151669, 11.655148]]}, "relaxed": {"symbols": ["Se", "Ga", "Ga", "Se"], "cell": [[3.751026, 0.0, 0.0], [-1.875513, 3.248484, 0.0], [0.0, 0.0, 18.760122]], "positions": [[-0.0, 2.165656, 7.0], [-0.0, 0.0, 8.164081], [-0.0, 0.0, 10.596041], [-0.0, 2.165656, 11.760122]]}}, "second": {"name": "phosphorene", "formula": "P", "structure_type": "puckered, like black phosphorus", "edges_against_the_facing_vacuum_eV": {"r2SCAN": {"valence": -5.189, "conduction": -4.121}, "HSE06": {"valence": -5.442, "conduction": -3.887}, "HSE06_with_spin_orbit_shift": {"valence": -5.441, "conduction": -3.887}}, "edges_in_this_cell's_zone": ["0.09 Å⁻¹ from Γ", "Γ"], "gap_eV": 1.554, "least_direct_gap_eV": 1.555, "vacuum_rise_from_far_to_facing_side_eV": 0.0, "before_relaxing": {"symbols": ["P", "P", "P", "P"], "cell": [[3.2956, 0.0, 0.0], [0.0, 4.5368, 0.0], [0.0, 0.0, 16.0972]], "positions": [[0.0, 0.362944, 9.0972], [1.6478, 1.905456, 9.0972], [1.6478, 2.631344, 7.0], [0.0, -0.362944, 7.0]]}, "relaxed": {"symbols": ["P", "P", "P", "P"], "cell": [[3.280529, 0.0, 0.0], [0.0, 4.582374, 0.0], [0.0, 0.0, 16.082284]], "positions": [[0.0, 0.414175, 9.082284], [1.640265, 1.877012, 9.082284], [1.640265, 2.705361, 7.0], [0.0, 4.168199, 7.0]]}}, "alignment": "type I, with both carriers lowest in phosphorene", "barriers_from_first_into_second_eV": {"electron": -0.432, "hole": -0.997}, "stack": {"principal_strains": [[0.014, 0.0001], [-0.0001, -0.0134]], "spacing_A": 3.536, "rigid_binding_meV_per_A2": 15.67, "rise_of_second_sheet_by_the_dipole_eV": 0.105, "before_relaxing": {"symbols": ["Se", "Ga", "Ga", "Se", "Se", "Ga", "Ga", "Se", "Se", "Ga", "Ga", "Se", "Se", "Ga", "Ga", "Se", "Se", "Ga", "Ga", "Se", "Se", "Ga", "Ga", "Se", "Se", "Ga", "Ga", "Se", "Se", "Ga", "Ga", "Se", "Se", "Ga", "Ga", "Se", "Se", "Ga", "Ga", "Se", "Se", "Ga", "Ga", "Se", "Se", "Ga", "Ga", "Se", "P", "P", "P", "P", "P", "P", "P", "P", "P", "P", "P", "P", "P", "P", "P", "P", "P", "P", "P", "P", "P", "P", "P", "P", "P", "P", "P", "P", "P", "P", "P", "P", "P", "P", "P", "P", "P", "P", "P", "P"], "cell": [[11.262146, 0.0, 0.0], [-3.83183, 13.166906, 0.0], [0.0, 0.0, 24.190406]], "positions": [[5.585701, 7.680695, 7.0], [5.572737, 9.875179, 8.164081], [5.572737, 9.875179, 10.596041], [5.585701, 7.680695, 11.760122], [7.48217, 4.388969, 7.0], [7.469207, 6.583453, 8.164081], [7.469207, 6.583453, 10.596041], [7.48217, 4.388969, 11.760122], [9.37864, 1.097242, 7.0], [9.365676, 3.291726, 8.164081], [9.365676, 3.291726, 10.596041], [9.37864, 1.097242, 11.760122], [1.831652, 7.680695, 7.0], [1.818688, 9.875179, 8.164081], [1.818688, 9.875179, 10.596041], [1.831652, 7.680695, 11.760122], [3.728122, 4.388969, 7.0], [3.715158, 6.583453, 8.164081], [3.715158, 6.583453, 10.596041], [3.728122, 4.388969, 11.760122], [5.624591, 1.097242, 7.0], [5.611628, 3.291726, 8.164081], [5.611628, 3.291726, 10.596041], [5.624591, 1.097242, 11.760122], [3.689231, 10.972421, 7.0], [7.508097, 0.0, 8.164081], [7.508097, 0.0, 10.596041], [3.689231, 10.972421, 11.760122], [-1.922397, 7.680695, 7.0], [-1.93536, 9.875179, 8.164081], [-1.93536, 9.875179, 10.596041], [-1.922397, 7.680695, 11.760122], [-0.025927, 4.388969, 7.0], [-0.038891, 6.583453, 8.164081], [-0.038891, 6.583453, 10.596041], [-0.025927, 4.388969, 11.760122], [1.870543, 1.097242, 7.0], [1.857579, 3.291726, 8.164081], [1.857579, 3.291726, 10.596041], [1.870543, 1.097242, 11.760122], [-0.064818, 10.972421, 7.0], [3.754049, 0.0, 8.164081], [3.754049, 0.0, 10.596041], [-0.064818, 10.972421, 11.760122], [7.44328, 10.972421, 7.0], [0.0, 0.0, 8.164081], [0.0, 0.0, 10.596041], [7.44328, 10.972421, 11.760122], [-1.291348, 10.941541, 15.108122], [0.848386, 10.465508, 15.108122], [1.524188, 10.94154, 17.190406], [1.771342, 13.098889, 17.190406], [0.601233, 8.30816, 15.108122], [2.740967, 7.832127, 15.108122], [3.416769, 8.308159, 17.190406], [3.663922, 10.465508, 17.190406], [4.339725, 10.941541, 15.108122], [6.479459, 10.465508, 15.108122], [7.155261, 10.94154, 17.190406], [7.402415, 13.098889, 17.190406], [2.493813, 5.674779, 15.108122], [4.633547, 5.198745, 15.108122], [5.309349, 5.674778, 17.190406], [5.556503, 7.832127, 17.190406], [6.232305, 8.30816, 15.108122], [8.37204, 7.832127, 15.108122], [9.047841, 8.308159, 17.190406], [-1.96715, 10.465508, 17.190406], [0.647901, 0.408017, 15.108122], [-1.044194, 13.098889, 15.108122], [3.463437, 0.408016, 17.190406], [3.710591, 2.565365, 17.190406], [4.386394, 3.041398, 15.108122], [6.526128, 2.565364, 15.108122], [7.20193, 3.041397, 17.190406], [7.449083, 5.198746, 17.190406], [8.124886, 5.674779, 15.108122], [-0.997526, 5.198745, 15.108122], [-0.321724, 5.674778, 17.190406], [-0.07457, 7.832127, 17.190406], [6.278974, 0.408017, 15.108122], [4.586879, 13.098889, 15.108122], [9.09451, 0.408016, 17.190406], [9.341664, 2.565365, 17.190406], [10.017466, 3.041398, 15.108122], [0.895055, 2.565364, 15.108122], [1.570857, 3.041397, 17.190406], [1.818011, 5.198746, 17.190406]]}, "relaxed": {"symbols": ["Se", "Ga", "Ga", "Se", "Se", "Ga", "Ga", "Se", "Se", "Ga", "Ga", "Se", "Se", "Ga", "Ga", "Se", "Se", "Ga", "Ga", "Se", "Se", "Ga", "Ga", "Se", "Se", "Ga", "Ga", "Se", "Se", "Ga", "Ga", "Se", "Se", "Ga", "Ga", "Se", "Se", "Ga", "Ga", "Se", "Se", "Ga", "Ga", "Se", "Se", "Ga", "Ga", "Se", "P", "P", "P", "P", "P", "P", "P", "P", "P", "P", "P", "P", "P", "P", "P", "P", "P", "P", "P", "P", "P", "P", "P", "P", "P", "P", "P", "P", "P", "P", "P", "P", "P", "P", "P", "P", "P", "P", "P", "P"], "cell": [[11.262146, 0.0, 0.0], [-3.83183, 13.166906, 0.0], [0.0, 0.0, 24.384858]], "positions": [[5.586871, 7.683557, 7.001098], [5.570281, 9.871421, 8.153726], [5.57277, 9.871542, 10.591795], [5.585538, 7.681469, 11.743934], [7.483507, 4.391752, 7.0], [7.466766, 6.57933, 8.153975], [7.468142, 6.577333, 10.592007], [7.483639, 4.389938, 11.749459], [9.380008, 1.100013, 7.000406], [9.363157, 3.288385, 8.154199], [9.363479, 3.287002, 10.59234], [9.38247, 1.102014, 11.749905], [1.832883, 7.6838, 7.000909], [1.815977, 9.871151, 8.15289], [1.816599, 9.871371, 10.590931], [1.831709, 7.681244, 11.741864], [3.729162, 4.391985, 7.000144], [3.71231, 6.579515, 8.152852], [3.713968, 6.578531, 10.590046], [3.728178, 4.391845, 11.745092], [5.625586, 1.100274, 7.000918], [5.608963, 3.289009, 8.153218], [5.611465, 3.28914, 10.590648], [5.624536, 1.104385, 11.744321], [3.690243, 10.975421, 7.001847], [7.505595, -0.002567, 8.153515], [7.508459, -0.001198, 10.591503], [3.688787, 10.978168, 11.741676], [-1.92074, 7.683219, 7.000758], [-1.937899, 9.87075, 8.153542], [-1.938364, 9.870806, 10.591214], [-1.916974, 7.680691, 11.745345], [-0.024164, 4.391377, 7.000201], [-0.041228, 6.578837, 8.153364], [-0.041875, 6.577409, 10.590875], [-0.022124, 4.389093, 11.747501], [1.872268, 1.099936, 7.000923], [1.855385, 3.288237, 8.153366], [1.85485, 3.287781, 10.591843], [1.872598, 1.101326, 11.746304], [-0.063335, 10.975442, 7.001645], [3.751712, -0.003184, 8.153148], [3.751569, -0.002236, 10.592079], [-0.064283, 10.976046, 11.741967], [7.444736, 10.975138, 7.001214], [-0.002573, -0.003311, 8.153989], [-0.002732, -0.003, 10.592147], [7.448499, 10.976729, 11.746424], [-1.297297, 10.933211, 15.277689], [0.852478, 10.473848, 15.281721], [1.520647, 10.934429, 17.376843], [1.772379, 13.10618, 17.37627], [0.598667, 8.299774, 15.27714], [2.749106, 7.84429, 15.279595], [3.41413, 8.300061, 17.376726], [3.661613, 10.472345, 17.384858], [4.335274, 10.929908, 15.297772], [6.477478, 10.473098, 15.294765], [7.157382, 10.936742, 17.379964], [7.406821, 13.107928, 17.369029], [2.49221, 5.669902, 15.271508], [4.63875, 5.209951, 15.275494], [5.305854, 5.667139, 17.373306], [5.554593, 7.838744, 17.383946], [6.229844, 8.300884, 15.297423], [8.372784, 7.846463, 15.290536], [-2.212328, 8.302118, 17.378553], [-1.964561, 10.474624, 17.372925], [0.645974, 0.398065, 15.272495], [-1.038304, 13.108772, 15.276002], [3.463451, 0.400272, 17.371821], [3.712853, 2.573039, 17.368918], [4.384286, 3.030683, 15.274559], [6.529606, 2.568945, 15.27398], [7.202406, 3.033547, 17.367345], [7.447056, 5.206453, 17.370881], [8.122522, 5.673022, 15.282401], [-0.996308, 5.21367, 15.281597], [-0.32238, 5.668491, 17.374699], [-0.071902, 7.840456, 17.372019], [6.277942, 0.39266, 15.285619], [4.58859, 13.104317, 15.285008], [9.097917, 0.401319, 17.374248], [9.343917, 2.573607, 17.368281], [10.014798, 3.036099, 15.273521], [0.898077, 2.573775, 15.272434], [1.570863, 3.033538, 17.366489], [1.81932, 5.206933, 17.365552]]}}, "notes_on_the_results": {"warnings": ["One barrier is too near zero for this method to settle the type of alignment."]}, "run_times": ["r²SCAN+rVV10 relaxation of a free sheet in VASP, on 9×9 k-points (4 atoms): 320 s on 16 vCPUs (AMD EPYC).", "r²SCAN and HSE06 bands of a free sheet in VASP, on 12×12 k-points (4 atoms): 232 s on 16 vCPUs (AMD EPYC).", "r²SCAN bands of a free sheet with spin–orbit coupling in VASP, on 24×24 k-points (4 atoms): 278 s on 16 vCPUs (AMD EPYC).", "r²SCAN+rVV10 relaxation of a free sheet in VASP, on 10×7 k-points (4 atoms): 327 s on 16 vCPUs (Intel Xeon).", "r²SCAN and HSE06 bands of a free sheet in VASP, on 14×10 k-points (4 atoms): 232 s on 16 vCPUs (AMD EPYC).", "r²SCAN bands of a free sheet with spin–orbit coupling in VASP, on 42×30 k-points (4 atoms): 852 s on 16 vCPUs (AMD EPYC).", "r²SCAN+rVV10 search for the stack's spacing in VASP, on 2×2 k-points (88 atoms): 1,188 s on 60 vCPUs (Intel Xeon).", "r²SCAN+rVV10 relaxation of the stack in VASP, on 2×2 k-points (88 atoms): 1,757 s on 60 vCPUs (AMD EPYC).", "r²SCAN+rVV10 energy and dipole of the stack in VASP, on 2×2 k-points (88 atoms): 1,560 s on 60 vCPUs (AMD EPYC).", "r²SCAN+rVV10 energy and dipole of the stack's lower sheet in VASP, on 2×2 k-points (48 atoms): 649 s on 60 vCPUs (AMD EPYC).", "r²SCAN+rVV10 energy and dipole of the stack's upper sheet in VASP, on 2×2 k-points (40 atoms): 205 s on 60 vCPUs (Intel Xeon)."]}